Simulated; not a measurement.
{"formula": "C16H11F3O", "space_group": "P-1", "property": "band gap", "method": {"name": "HSE06, without phonons or spin–orbit coupling, but for the values that name the coupling", "program": "dft", "known_error": ""}, "notes": ["HSE06's band edges were sought on its k-mesh, at points where the ground state's bands lie at or near their edges, and where its own levels pointed to a narrower gap. So a place that symmetry doesn't fix is usually taken from those bands, and is only rough.", "Coordinates of k are in the reciprocal axes of the conventional cell."], "values": {"band_gap_eV": 3.35, "gap_type": "direct", "valence_top_at": "near k = (0.29, −0.39, 0.19)", "conduction_bottom_at": "near k = (0.29, −0.39, 0.19)", "least_direct_gap_eV": 3.35, "band_gap_with_spin_orbit_eV": 3.35}, "structure": {"cell": {"a": 5.79, "b": 7.07, "c": 14.706, "alpha": 95.9, "beta": 94.68, "gamma": 92.54}, "sites": [["C", "2i", 0.0319, 0.1224, 0.1726], ["C", "2i", 0.0889, 0.8079, 0.6486], ["C", "2i", 0.1216, 0.1134, 0.3355], ["C", "2i", 0.1799, 0.0789, 0.2454], ["C", "2i", 0.1627, 0.7704, 0.5536], ["C", "2i", 0.1827, 0.8007, 0.8117], ["C", "2i", 0.2159, 0.5939, 0.2467], ["C", "2i", 0.2406, 0.7668, 0.7211], ["C", "2i", 0.2482, 0.6238, 0.1565], ["C", "2i", 0.317, 0.7569, 0.974], ["C", "2i", 0.354, 0.2687, 0.7961], ["C", "2i", 0.3506, 0.7599, 0.8847], ["C", "2i", 0.3954, 0.6365, 0.3155], ["C", "2i", 0.3889, 0.2939, 0.706], ["C", "2i", 0.4648, 0.6927, 0.1345], ["C", "2i", 0.4864, 0.2762, 0.9606], ["H", "2i", 0.0813, 0.0956, 0.1031], ["H", "2i", 0.0494, 0.5378, 0.2635], ["H", "2i", 0.1064, 0.5903, 0.1036], ["H", "2i", 0.148, 0.7777, 0.9991], ["H", "2i", 0.238, 0.0784, 0.3921], ["H", "2i", 0.1872, 0.2168, 0.8144], ["H", "2i", 0.2486, 0.2612, 0.6525], ["H", "2i", 0.3423, 0.0152, 0.2326], ["H", "2i", 0.3685, 0.6138, 0.3857], ["H", "2i", 0.4047, 0.706, 0.708], ["H", "2i", 0.4775, 0.272, 0.1353], ["O", "2i", 0.2853, 0.2747, 0.9824], ["F", "2i", 0.0084, 0.2116, 0.5119], ["F", "2i", 0.2393, 0.593, 0.5376], ["F", "2i", 0.3408, 0.8912, 0.5387]], "relaxed_in": "r²SCAN+rVV10", "starting_structure": "a measured one from the Crystallography Open Database"}, "ground_state": {"method": "r²SCAN+rVV10", "program": "dft", "energy_above_hull_meV_per_atom": 227, "band_gap_eV": 2.55, "magnetic_order": "none"}, "notes_on_the_results": {"notes": ["The valence bands are as high at the zone-boundary point k = (0.5, 0, −0.5), to within 0.01 eV.", "The conduction bands are as low at a point near k = (0.25, −0.33, 0), to within 0.01 eV.", "Spin–orbit coupling doesn't change the gap in r²SCAN on this structure, and so is taken not to change HSE06's.", "The remaining notes are on the crystal's structure and ground state.", "Its volume ends 5% smaller than in the measured structure from which it began. The calculation leaves out thermal and zero-point expansion."]}, "run_times": {"this_property": ["HSE06 single point with band energies (62 atoms, 24 k-points, bands at 6 k-points): 70 s on 32 vCPUs (Intel Xeon).", "r²SCAN single point, 2 runs (62 atoms): 32 s (24 k-points) and 40 s (80 k-points) on 16 vCPUs (Intel Xeon).", "r²SCAN single point with band energies, 2 runs (62 atoms, 24 k-points): 10 s (bands at 31 k-points) and 39 s (bands at 54 k-points) on 16 vCPUs.", "r²SCAN+SOC single point with band energies (62 atoms, 24 k-points, with a search for the band edges over many further k-points): 22 s on 16 vCPUs (Intel Xeon).", "Together these used 75 vCPU-minutes.", "Of these, the runs added for a study of the band edges with spin–orbit coupling (methods run: r²SCAN, r²SCAN+SOC) used 38 vCPU-minutes.", "A calculation may also rest on runs that weren't added for it."]}}